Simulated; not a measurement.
{"formula": "IrI2Cl", "space_group": "C2/m", "property": "effective masses", "method": {"name": "r²SCAN+rVV10 without spin–orbit coupling or phonons, as the bare bands' conductivity masses, averaged over each edge's carriers at 300 K", "program": "The DFT code and BoltzTraP2 26.3.1", "known_error": "In our tests against HSE06 with spin–orbit coupling, r²SCAN's mean masses were 8% off for the electrons of 12 semiconductors and 13% off for the holes of nine, which were mostly too light."}, "notes": ["The layers lie in the ab plane.", "A carrier's mass is the harmonic mean over directions.", "The distance to the next band is the least at one k-point, among the states within 0.1 eV of the edge.", "Spin–orbit coupling on its heavy atoms can change the masses markedly.", "Coordinates of k are in the reciprocal axes of the conventional cell.", "The remaining notes are on the crystal's structure and ground state.", "In our tests on compounds of Rh, Ir, Pd, Pt or Au with oxygen or a halogen, the gap in r²SCAN+rVV10 was typically 30 to 50% narrower than HSE06's, which may itself be too wide."], "structure": {"cell": {"a": 6.719, "b": 11.167, "c": 6.713, "beta": 108.14}, "sites": [["Ir", "4g", 0, 0.1611, 0], ["I", "8j", 0.2437, 0.3261, 0.2325], ["Cl", "4i", 0.1987, 0, 0.2074]], "relaxed_in": "r²SCAN+rVV10", "starting_structure": "a calculated one, made by putting other elements into a structure from the Materials Project or the Crystallography Open Database and relaxing it with the learned potential PET-OMat"}, "values": {"electron_mass_mₑ": 1.1, "electron_masses_by_direction_mₑ": {"at 4° from [101]": 0.7, "along b": 0.96, "at 4° from [10−1]": 3.5}, "electron_mass_within_layers_mₑ": 1.1, "electron_density_of_states_mass_mₑ": 1.7, "effective_density_of_conduction_states_at_300_K_per_cm3": 5.4e+19, "conduction_bottom_at": "near k = (0.06, 1, 0.41)", "distance_to_the_next_conduction_band_eV": 0.24, "hole_mass_mₑ": 2.5, "hole_masses_by_direction_mₑ": {"at 4° from the normal to the bc plane": 1.9, "along b": 2.4, "at 4° from c": 3.6}, "hole_mass_within_layers_mₑ": 2.2, "hole_density_of_states_mass_mₑ": 3.8, "effective_density_of_valence_states_at_300_K_per_cm3": 1.8e+20, "valence_top_at": "zone-boundary point k = (0.5, 0.5, 0)", "distance_to_the_next_valence_band_eV": 0.36}, "ground_state": {"method": "r²SCAN+rVV10", "program": "dft", "energy_above_hull_meV_per_atom": 18, "magnetic_order": "none"}, "run_times": {"this_property": ["r²SCAN+rVV10 single point with band energies, 2 runs (8 atoms, 36 k-points): 12 s (bands at 1 k-point) and 19 s (bands at 67 k-points) on 4 vCPUs.", "r²SCAN+rVV10 single point with band energies, 4 runs (8 atoms, 36 k-points): from 9 s (bands at 262 k-points) to 26 s (bands at 289 k-points) on 16 vCPUs (Intel Xeon), summing to 71 s.", "BoltzTraP2, band interpolation and Boltzmann transport (8 atoms, 6 bands, 578 irreducible k-points): 8 s on 4 vCPUs (AMD EPYC).", "Together these used 22 vCPU-minutes."]}}